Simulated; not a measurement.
{"formula": "Mg2Pd5Sn", "space_group": "Pbam", "property": "orbital make-up of the electronic states", "method": {"name": "r²SCAN, with Löwdin's projections of the states", "program": "our DFT code", "known_error": "In our tests on 61 crystals, our DFT code and VASP agreed within 0.05 eV on a centre and 1 point on a share nine times in ten, but another choice of orbitals often changes a share by 10 to 60% of itself, and typically moves a centre by 0.1 eV, or by 0.3 for an early metal's d and 0.7 for a metal's p."}, "notes": ["Our DFT code projects the states on free atoms' orbitals, made orthogonal by Löwdin's method, and our own script averages over energy, so counts and shares are approximate.", "A shell's centre is the mean energy of the middle 80% of its filled states, over all its element's atoms, and its marks are the means around their 10% and 90% points. Its count includes its share of the bonds, so a formally empty shell has one too.", "Energies are from the Fermi level, and states are counted down to −12 eV, or −17 for Sn 5s and Sn 5p. A shell may have gaps between its marks, so its centre is a mean and needn't be a level. Weight in a distant band can pull a mark far out, and the centre too.", "Densities of states are of both spins, and are converged to about 5%, except beside narrow peaks and in dips. Those at the Fermi level are averaged over about 0.1 eV, so beside a steep edge they take in its tail.", "The rest of the states lies in shells that aren't named, such as most elements' outer s, or in no orbital, as between the atoms. Most metals' empty p shells aren't projected on, so their neighbours' counts and shares take in part of that weight.", "These states are calculated without spin–orbit coupling, which would split Sn 5p."], "structure": {"cell": {"a": 5.553, "b": 10.952, "c": 4.158}, "sites": [["Mg", "4g", 0.1819, 0.1414, 0], ["Pd", "2b", 0, 0, 0.5], ["Pd", "4g", 0.2028, 0.3868, 0], ["Pd", "4h", 0.0632, 0.745, 0.5], ["Sn", "2d", 0, 0.5, 0.5]], "relaxed_in": "r²SCAN", "starting_structure": "a calculated one from the Alexandria database"}, "values": {"filled_shells": {"Pd 4d": {"electrons_per_atom": 9.5, "centre_eV": -3.16, "lower_mark_eV": -4.8, "upper_mark_eV": -1.6}, "Sn 5s": {"electrons_per_atom": 1.4, "centre_eV": -8.49, "lower_mark_eV": -9.7, "upper_mark_eV": -2.7}, "Sn 5p": {"electrons_per_atom": 3.0, "centre_eV": -3.95, "lower_mark_eV": -6.1, "upper_mark_eV": -0.8}}, "states_at_the_fermi_level_per_eV_per_atom": 0.2, "mean_states_per_eV_per_atom_in_ranges_from_the_fermi_level": {"−1.5 to 0 eV": 0.44, "−0.3 to 0 eV": 0.17, "0 to 0.3 eV": 0.26, "0 to 1.5 eV": 0.32}, "shares_at_the_fermi_level_percent": {"Pd 4d": 37, "Sn 5p": 21, "Sn 5s": 4, "the rest": 37}, "states_at_the_fermi_level_per_eV_per_atom_of_its_element": {"Pd 4d": 0.12, "Sn 5s": 0.07, "Sn 5p": 0.34}}, "ground_state": {"method": "r²SCAN", "program": "our DFT code", "energy_above_hull_meV_per_atom": 0, "magnetic_order": "none"}, "notes_on_the_results": {"notes": ["Within 1.5 eV of the Fermi level the density of states, per eV and atom and averaged over about 0.1 eV, is highest (0.98) at the lower end of that range. Within 1.5 eV of the Fermi level it is lowest (0.15) at −0.30 eV."]}, "run_times": {"this_property": ["Our DFT code, r²SCAN single point with density of states (16 atoms, 252 k-points, 1,152-point k-mesh for the density of states): 44 s on 16 vCPUs (AMD EPYC)."]}}